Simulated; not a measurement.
{"formula": "La2YTe4", "space_group": "Imma", "property": "band gap", "method": {"name": "HSE06, without phonons or spin–orbit coupling, but for the values that name the coupling", "program": "dft", "known_error": "In our tests HSE06 closed several narrow gaps, of up to 0.3 eV, and an optical one of 0.75 eV. A zero can also be false where the real crystal has a lower symmetry."}, "notes": ["The calculation keeps the crystal's symmetry, so it could miss a gap that needs orbitals or charges to order, or atoms to pair."], "structure": {"cell": {"a": 8.881, "b": 9.009, "c": 12.475}, "sites": [["La", "4a", 0, 0, 0], ["La", "4c", 0.25, 0.25, 0.25], ["Y", "4d", 0.25, 0.25, 0.75], ["Te", "8h", 0, 0.0103, 0.7395], ["Te", "8i", 0.2415, 0.25, 0.5051]], "relaxed_in": "r²SCAN+rVV10", "starting_structure": "a calculated one from the Alexandria database"}, "values": {"band_gap_eV": 0.0, "band_gap_with_spin_orbit_eV": 0.0}, "ground_state": {"method": "r²SCAN+rVV10", "program": "dft", "energy_above_hull_meV_per_atom": 51, "band_gap_eV": 0.0, "band_gap_with_spin_orbit_eV": 0.0, "magnetic_order": "none"}, "notes_on_the_results": {"notes": ["When HSE06 is made self-consistent with spin–orbit coupling, there is still no gap."]}, "run_times": {"this_property": ["HSE06 single point with band energies (14 atoms, 3×3×3 k-mesh, bands at 8 k-points): 78 s on 16 vCPUs (Intel Xeon).", "r²SCAN+SOC single point with band energies (14 atoms, 72 k-points, with a search for the band edges over many further k-points): 53 s on 16 vCPUs (Intel Xeon).", "HSE06+SOC single point with band energies (14 atoms, 3×3×3 k-mesh, bands at 1 k-point): 8.3 min on 16 vCPUs (Intel Xeon).", "r²SCAN single point (14 atoms, 3×3×3 k-mesh): 27 s on 4 vCPUs (Intel Xeon).", "r²SCAN single point (14 atoms, 192 k-points): 9 s on 16 vCPUs (AMD EPYC).", "r²SCAN single point with band energies (14 atoms, 5×5×5 k-mesh, bands at 95 k-points): 38 s on 16 vCPUs (Intel Xeon).", "Together these used 3.0 vCPU-hours."]}}